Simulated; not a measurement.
{"step": "HCl* + O* → OH* + Cl*", "face": "hexagonal MoSi₂(10-11)", "about": "Part of a network of reactions for the thermal atomic layer deposition of MoSi2 on itself. The slab was cut from the crystal at rev-vdW-DF2's lattice (a = 4.612, c = 6.600 Å), and is 6.8 Å thick, with its lowest 45% of atoms held and Si outermost. In rev-vdW-DF2 it had the lowest surface energy, by only 0.7%, of 24 endings of 6 low-index faces that aren't polar, each in its smallest cell, at chemical potentials midway between those of the film's equilibria with its two neighbouring solids. In rev-vdW-DF2's tests of this slab with Cl, CO and an adatom, a finer k-mesh than the energies' moved an energy of adsorption by up to 0.02 eV (1.5%), a wider cell (where the site was the same) by 0.02 eV (1.3%), and more held layers by 0.03 eV (2.0%), where the percentages are of those energies' mean size. The solid MoSi2 of a cycle's reactions is the usual form, against which this one's static energy is +0.028 eV an atom in rev-vdW-DF2. The film is taken to be this form of the crystal, though it may grow in another, or be amorphous.", "method": "Plane-wave PAW DFT in our DFT code. rev-vdW-DF2 made the structures and vibrations, from starts that learned potentials proposed, and r²SCAN+rVV10, optB88-vdW and RPBE are single points on those structures. optB88-vdW is close kin to rev-vdW-DF2, so their agreement shows little, and RPBE has no dispersion, so it binds large fragments too weakly. A star marks what is adsorbed. Each fragment is alone in its cell on a clean face, where a film that grows is crowded and rough. Energies are electronic, with no zero-point energy unless they say so. The slab is Mo18Si42, with its lowest 27 atoms held, in a cell of 1.07 nm² by 22.5 Å, with a dipole correction. Its k-mesh is 2×2 shifted for structures and 3×3 for energies, which are extrapolated from a Gaussian smearing of 0.2 eV. Each energy had a search for lower electronic states. rev-vdW-DF2's also tested for a magnet, and the other methods have spin only where it found one. Wavenumbers are with the slab held still, so by the reduced mass the stretch of a bond to one of its atoms is too low, by up to about half where that atom is much the lighter. Reactants and products are each at their lowest found, and apart, from runs that aren't among those timed here. Atoms count as bonded within 1.22 times the sum of their covalent radii plus 0.1 Å, and hollows of different stacking aren't told apart.", "search": "The learned potential PET-MAD began 18 scans and 40 guesses with the bonds half made, and refined the lowest, which it also tried at 24 other places. Another learned potential climbed from 32 copies of the lowest tops. DFT tried 3 of the lowest paths, and a lower one may exist. Moves between sites and conformers are taken to be faster than the step. One calculator jumped between all these structures, which is the likely cause of any warning on its trajectory's energy.", "known_errors": ["Against 15 barriers of small molecules on Ru, Rh, Ir and NiAl, derived from measurements (three are those of functionals that match molecular beams, one of them RPBE), the mean absolute error was 0.41 eV (46% of the mean size) in rev-vdW-DF2, 0.50 (55%) in r²SCAN+rVV10, 0.35 (39%) in optB88-vdW and 0.16 (18%) in RPBE. On average rev-vdW-DF2 put the 7 from the gas 0.56 eV (77%) too low, the 5 splittings on the surface 0.29 eV (31%) too low and the 3 recombinations 0.28 eV (22%) too high. In rev-vdW-DF2, 29 differences between them of over 0.2 eV (0.87 on average) were 58% off, and 86% had the right sign. So rev-vdW-DF2 missed our pass mark (0.2 eV and 25%, with differences under 50% off and 85% right in sign). RPBE met it. Trends between faces are barely tested. No measured case had a halogen, a precursor or a large ligand, or was on Mo or a silicide.", "A random 162 steps were searched again on PET-MAD alone, about three times as hard and from another seed. In rev-vdW-DF2 its top was over 0.1 eV lower (about 14% of a typical barrier) in 24, and that much higher in 11. Only 10 of the lower ones were converged saddles that lead to the products, and those were at most 0.5 eV lower.", "As a test of the program alone, VASP made r²SCAN+rVV10 single points on the same structures for 1099 steps of smaller fragments without spin. Its barriers differed from our DFT code's by a mean 0.004 eV (0.6% of their mean size), and by at most 0.03."], "outcome": "The top is a saddle that was converged on DFT's forces, with a negative curvature along its mode. DFT relaxations from its two sides gave the structures before and after it. Those could stop at 0.05 eV/Å, so either may be a shelf and no true minimum.", "top_above_the_reactants_eV": {"r²SCAN+rVV10": 0.32, "optB88-vdW": 0.29, "RPBE": 0.44}, "reaction_energy_eV": {"rev-vdW-DF2": -1.21, "r²SCAN+rVV10": -1.45, "optB88-vdW": -1.19, "RPBE": -0.85, "range": "0.60 eV, 51% of their mean size (0.26 eV without RPBE)", "signs": "agree"}, "rates": {"about": "By transition-state theory, at kT/h over the highest in free energy of the top and the two sides, with no tunnelling, diffusion or count of equivalent paths. Where two fragments meet, a constant is per site, and is to be multiplied by both coverages. The adsorbate's atoms vibrate harmonically on a rigid slab, with imaginary modes and those under 50 cm⁻¹ raised to that, which understates the entropy of what is loosely bound.", "°C": [200, 300, 400], "forward": {"rev-vdW-DF2_zero_point_change_to_the_top_eV": 0.01, "rev-vdW-DF2_prefactor_over_the_top_at_300_°C_per_s": "2.4e+11", "log10_rate_constant_per_s": {"rev-vdW-DF2": [8.7, 9.1, 9.4], "r²SCAN+rVV10": [7.9, 8.5, 8.9], "optB88-vdW": [8.3, 8.8, 9.1], "RPBE": [6.6, 7.4, 7.9], "range": [2.1, 1.7, 1.5], "range_without_RPBE": [0.8, 0.6, 0.5]}}, "backward": {"rev-vdW-DF2_zero_point_change_to_the_top_eV": -0.11, "rev-vdW-DF2_prefactor_over_the_top_at_300_°C_per_s": "8.9e+12", "log10_rate_constant_per_s": {"rev-vdW-DF2": [-1.4, 1.1, 2.8], "r²SCAN+rVV10": [-4.7, -1.6, 0.5], "optB88-vdW": [-1.7, 0.9, 2.7], "RPBE": [0.3, 2.5, 4.1], "range": [5.0, 4.1, 3.6], "range_without_RPBE": [3.3, 2.7, 2.3]}}}, "in_rev-vdW-DF2": {"apart": {"HCl*": "no bond to the slab", "O*": "O to 2 Si", "Cl*": "Cl to 1 Mo and 1 Si", "OH*": "O to 1 Mo and 1 Si"}, "along_the_path": {"before": {"eV_against_the_top_on_the_structures_mesh": -0.29, "parting_Cl1–H2_Å": 1.31, "forming_H2–O3_Å": 1.87, "bonded": "O to 2 Si"}, "top": {"eV_against_the_top_on_the_structures_mesh": 0.0, "parting_Cl1–H2_Å": 1.7, "forming_H2–O3_Å": 1.12, "bonded": "O to 2 Si"}, "after": {"eV_against_the_top_on_the_structures_mesh": -0.9, "parting_Cl1–H2_Å": 3.75, "forming_H2–O3_Å": 0.97, "bonded": "Cl to 1 Si; O to 1 Si"}}, "at_the_top": {"bonds_to_the_slab_Å": {"O3–Si(s)": [1.74, 1.9]}, "own_bonds_Å": {"H2–O3": 1.12}, "bader_charge_e": -1.57, "bader_charges_e": {"Cl1": -0.61, "H2": 0.55, "O3": -1.5}, "work_function_eV": {"clean": 5.07, "with_it": 5.62}, "largest_move_of_a_slab_atom_Å": 0.22, "wavenumbers_cm-1": "96i 51 122 235 341 560 902 1080 1446", "structure_Å": "Cl1 0.00 0.00 2.19; H2 -0.71 -1.48 1.73; O3 -1.25 -2.27 1.15; Si(s) -1.98 -1.39 -0.17; Si(s) -0.09 -3.26 0.01"}}, "run_times": ["a search for a fragment's poses with the learned potential PET-MAD (62 atoms): 155 s on 16 vCPUs (AMD EPYC).", "a search for a step's saddles with the learned potential PET-MAD (63 atoms): 980 s on 16 vCPUs (Intel Xeon).", "rev-vdW-DF2 search for a saddle and its ends in our DFT code, with the learned potential PET-MAD choosing the steps, 2 runs (63 atoms): 332 to 390 s each on 16 vCPUs (AMD EPYC, Intel Xeon).", "rev-vdW-DF2 relaxation of a slab in our DFT code (60 atoms): 35 s on 16 vCPUs (Intel Xeon).", "rev-vdW-DF2 single point on a slab in our DFT code, with a search for lower electronic states, 3 runs (60 to 63 atoms): 17 to 202 s each on 16 vCPUs (AMD EPYC).", "r²SCAN+rVV10 single point on a slab in our DFT code, with a search for lower electronic states, 2 runs (60 to 63 atoms): 61 to 99 s each on 16 vCPUs (AMD EPYC, Intel Xeon).", "optB88-vdW single point on a slab in our DFT code, with a search for lower electronic states, 2 runs (60 to 63 atoms): 47 to 101 s each on 16 vCPUs (AMD EPYC, Intel Xeon).", "RPBE single point on a slab in our DFT code, with a search for lower electronic states, 2 runs (60 to 63 atoms): 32 to 34 s each on 16 vCPUs (Intel Xeon).", "searches for saddles and their ends with a learned potential, and not DFT (63 atoms): 6 s on one shared H100.", "rev-vdW-DF2 force constants of an adsorbate by finite differences in our DFT code (63 atoms): 488 s on 16 vCPUs (Intel Xeon)."]}